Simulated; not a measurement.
{"formula": "Ni6Ge2P", "space_group": "P-62m", "property": "plasma frequency and Fermi velocity", "method": {"name": "r²SCAN", "program": "The DFT code and BoltzTraP2 26.3.1", "known_error": "In our tests on 28 metals, its plasma frequencies missed the measured ones by 13% in the median and were mostly too high, most of all in the magnets Fe and FeSn, at 1.7 and 2.6 times the measured."}, "notes": ["BoltzTraP2 interpolated the bands from 1092 irreducible k-points. The sums over the Fermi surface are at 300 K, without spin–orbit coupling. The plasma frequency is Drude's, unscreened. All electrons are taken to have one mean free path λ, which isn't calculated. Correlations that make electrons heavier are left out."], "structure": {"cell": {"a": 6.088, "c": 3.214}, "sites": [["Ni", "3f", 0.2506, 0, 0], ["Ni", "3g", 0.6148, 0, 0.5], ["Ge", "2c", "1/3", "2/3", 0], ["P", "1b", 0, 0, 0.5]], "relaxed_in": "r²SCAN", "starting_structure": "a calculated one from the Materials Project"}, "values": {"plasma_frequency_eV": 3.9, "rms_fermi_velocity_1e5_m_per_s": 5.59, "resistivity_times_mean_free_path_1e-16_ohm_m2": 18.9, "lowest_plasma_frequency_eV": 3.49, "highest_plasma_frequency_eV": 4.09, "resistivity_times_mean_free_path_along_best_axis_1e-16_ohm_m2": 16.6, "resistivity_times_mean_free_path_along_worst_axis_1e-16_ohm_m2": 25.8}, "ground_state": {"method": "r²SCAN", "program": "dft", "energy_above_hull_meV_per_atom": 0, "magnetic_order": "none"}, "notes_on_the_results": {"notes": ["The plasma frequency is 4.09 eV in the ab plane and 3.49 along c, with a root mean square of 3.90. On their own k-mesh, these sums have 0.21 states per eV and atom at the Fermi level.", "The resistivity times λ is 16.6 × 10⁻¹⁶ Ω m² in the ab plane and 25.8 along c, with a harmonic mean of 18.9."]}, "run_times": {"this_property": ["r²SCAN single point with band energies, 2 runs (9 atoms, 588 k-points): 16 s (bands at 80 k-points) and 30 s (bands at 176 k-points) on 4 vCPUs (AMD EPYC).", "r²SCAN single point with band energies, 5 runs (9 atoms, 588 k-points): from 18 s (bands at 320 k-points) to 33 s (bands at 1,092 k-points) on 16 vCPUs (AMD EPYC), summing to 1.8 min.", "BoltzTraP2, band interpolation and Boltzmann transport, 4 runs (9 atoms, 5 bands): from 4 s (80 irreducible k-points) to 12 s (1,092 irreducible k-points) on 4 vCPUs (Intel Xeon), summing to 26 s.", "Together these used 34 vCPU-minutes."]}}